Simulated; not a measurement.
{"formula": "GaF3", "space_group": "Cmcm", "property": "elastic stiffness", "method": {"name": "r²SCAN, from the stresses under strains of about 1% with the atoms relaxed, at 0 K", "program": "dft", "known_error": "In our tests of r²SCAN on semiconductors and insulators without moments, the bulk modulus was typically 6% from the measured one (167 crystals), and the shear modulus 4%, mostly too high (57)."}, "notes": ["The constants are the independent ones, in Voigt's notation, with x along a and y in the plane of a and b.", "The first three moduli are a polycrystal's, as Hill's means of Reuss's and Voigt's bounds, and they give the sound speeds and the Debye temperature. The hydrostatic bulk modulus is a single crystal's, in the limit of zero pressure. The minimum conductivity is Cahill's estimate of what vibrations alone would carry in the same solid fully disordered, at high temperature, and isn't the crystal's.", "An elastically stable crystal can still have unstable vibrations.", "The remaining notes are on the crystal's structure and ground state.", "The gap of a halide in r²SCAN is typically 25 to 35% too narrow, by our tests."], "values": {"bulk_modulus_GPa": 48.0, "shear_modulus_GPa": 48.1, "young_modulus_GPa": 108, "poisson_ratio": 0.12, "elastically_stable": true, "elastic_constants_GPa": {"C11": 162, "C12": 44.3, "C13": -13.7, "C22": 135, "C23": -31.7, "C33": 150, "C44": 29.5, "C55": 28.7, "C66": 58.9}, "density_g_per_cm3": 3.9, "hydrostatic_bulk_modulus_GPa": 46.6, "bulk_modulus_bounds_GPa": [46.6, 49.3], "shear_modulus_bounds_GPa": [43.0, 53.2], "universal_anisotropy_index": 1.2, "bulk_over_shear_modulus": 1.0, "young_moduli_along_x_y_z_GPa": [147, 117, 142], "linear_compressibilities_along_x_y_z_per_TPa": [4.75, 7.93, 8.78], "longitudinal_sound_speed_km_per_s": 5.36, "transverse_sound_speed_km_per_s": 3.51, "mean_sound_speed_km_per_s": 3.85, "debye_temperature_K": 481, "minimum_lattice_thermal_conductivity_W_per_m_K": 1.2}, "measured": ["Measured on GaF3 (R-3c): bulk modulus 28 GPa (powder, angle-dispersive X-ray diffraction up to 10 GPa).", "Measured on GaF3 (trigonal, R-3c): density 4.47 g/cm³ (heated in F2 at 630 C).", "Measured on GaF3 (R-3c): density 4.47 g/cm³ (298 K)."], "structure": {"cell": {"a": 7.204, "b": 12.325, "c": 7.284}, "sites": [["Ga", "4a", 0, 0, 0], ["Ga", "8d", 0.25, 0.25, 0], ["F", "4c", 0, 0.0413, 0.25], ["F", "8f", 0, 0.2841, 0.0512], ["F", "8g", 0.2098, 0.7163, 0.25], ["F", "16h", 0.1862, 0.104, 0.5468]], "relaxed_in": "r²SCAN", "starting_structure": "a calculated one from the Materials Cloud three-dimensional crystals database, as copied in the data set Massive Atomic Diversity"}, "ground_state": {"method": "r²SCAN", "program": "dft", "energy_above_hull_meV_per_atom": 10, "magnetic_order": "none"}, "notes_on_the_results": {"notes": ["The remaining notes are on the crystal's structure and ground state.", "The crystal lies 10 meV per atom above another structure of this formula, a measured one (COD 8100893) in space group R-3c."]}, "run_times": {"this_property": ["r²SCAN relaxation in a fixed cell for the elastic constants, 7 runs (24 atoms, 60 k-points): from 11 s (3 steps) to 15 s (4 steps) on 16 vCPUs (AMD EPYC), summing to 93 s."]}}